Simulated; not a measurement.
{"formula": "HoPd2Ge", "space_group": "Pnma", "property": "Bader charges", "method": {"name": "r²SCAN, with Bader's analysis of the density", "program": "our DFT code", "known_error": "In our tests on ten compounds of lanthanides with 4f in the core, our DFT code's charge on the lanthanide was 0.03 to 0.08 e higher than VASP's, and no other element's differed by more."}, "notes": ["A Bader charge is not an oxidation state: in a salt it's usually smaller, and in an alloy it also counts how the atoms share the space.", "Our own script averages the atoms' charges, and gives any maximum of the density on a bond between two like atoms of a non-metal or metalloid to those atoms.", "Electrons between the atoms, as in an electride, count as an atom's unless the density has a maximum there.", "The remaining notes are on the crystal's structure and ground state.", "Ho is calculated as trivalent, with its 4f electrons held in the core, so their moment and levels are left out. Its PAW file is pslibrary's, regenerated with an added f projector that was set by agreement with VASP."], "values": {"mean_charges_e": {"Ho": 1.68, "Pd": -0.76, "Ge": -0.15}, "mean_basin_volumes_Å3": {"Ho": 15.8, "Pd": 19.9, "Ge": 16.2}}, "structure": {"cell": {"a": 7.316, "b": 7.07, "c": 5.557}, "sites": [["Ho", "4c", 0.028, 0.25, 0.1466], ["Pd", "8d", 0.1828, 0.0513, 0.5859], ["Ge", "4c", 0.3797, 0.25, 0.8553]], "relaxed_in": "r²SCAN", "starting_structure": "a calculated one from the Materials Project"}, "ground_state": {"method": "r²SCAN", "program": "our DFT code", "energy_above_hull_meV_per_atom": 0, "magnetic_order_without_4f_moments": "none"}, "run_times": {"this_property": ["Our DFT code, r²SCAN single point with Bader charges (16 atoms, 300 k-points): 25 s on 16 vCPUs (AMD EPYC)."]}}